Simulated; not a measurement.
{"material": "amorphous Ge₂₇As₂₄Se₂₉Te₂₀", "family": "infrared chalcogenide glasses", "design": {"base": "As", "second": "Ge", "second_percent": 27, "third": "Se", "third_percent": 29, "fourth": "Te", "fourth_percent": 20}, "nominal_atomic_percent": {"As": 24.0, "Ge": 27.0, "Se": 29.0, "Te": 20.0}, "method": "One cell of this glass, which learned potentials quenched from the melt and DFT then relaxed. One cell's values scatter about the glass's. The melts were cooled under a load, which was chosen to bring six trial glasses near their measured densities. So fast a quench leaves more disorder than a real glass has, and the composition may really crystallise or unmix. VASP then calculated the cells in r²SCAN+rVV10 at one k-point, without spin. A cell counts as relaxed if no force is over 0.15 eV/Å. A learned potential proposes how the ions follow a strain or a field, and directions in which it slides are pinned. That can leave one cell's modulus a fifth too high. The moduli are Voigt's averages, an upper bound. Neighbours are counted within 0.4 Å of the sum of their covalent radii but not across four-membered rings, and their means are over the atoms. The mean bond length averages each kind of bond's median. The formation energy is from the elements' crystals and molecules, whose runs had their own cutoff and k-meshes, with no correction. The electrons' responses are plain r²SCAN's. The spectrum is of independent electrons on a finer mesh, with the empty bands raised by HSE06's shift. Tauc's line is fitted where α is 100,000 to 400,000 per cm. The index is at 1550 nm, from that spectrum alone. The index leaves out the defects' absorption, below the Tauc gap or under 0.25 eV in r²SCAN. A nearly gapless cell's index can be a fifth from the others'.", "check_against_measurements": {"summary": "Against measurements on chalcogenide films and glasses, this method's mean error, and its root-mean-square error in a change, were: density 3% low and 4% (32 cases, and 1 with no value); Young's modulus 14% low and 20% (32 cases); index 7% high and 11% (18 cases); dielectric constant κ 4% high and 24% (8 cases, and 2 with no value); Tauc gap 22% low and 29% (27 cases). Over amorphous materials of all sorts, they were 1% high and 2% for 50 bond lengths, and 1% high and 13% for 53 coordination numbers. Between like materials the Tauc gap did no better than predicting no change. There were too few cases to judge dielectric constant κ. No formation energy or thermal conductivity was compared.", "properties": {"density": {"bar": "met", "least_change_taken_as_resolved": "10%"}, "Young's modulus": {"bar": "missed, with an error in a change of 20%, against a bar of 13% and 44% for predicting no change", "least_change_taken_as_resolved": "22%"}, "refractive index": {"bar": "missed, with an error in a change of 11%, against a bar of 3.5% and 22% for predicting no change", "least_change_taken_as_resolved": "13%"}, "mean bond length": {"bar": "missed, with an error in a change of 2.7% among films, against a bar of 2% and 22% for predicting no change", "least_change_taken_as_resolved": "4%"}, "mean coordination number": {"bar": "missed, with an error in a change of 13% (15% among films), against a bar of 10% and 69% for predicting no change", "least_change_taken_as_resolved": "17%"}}, "failed": {"Tauc gap, between like materials": "an error in a change of 29%, against a bar of 9% and 24% for predicting no change"}}, "atoms_in_the_cell": {"As": 24, "Ge": 27, "Se": 29, "Te": 20}, "density_g_per_cm3": 4.78, "youngs_modulus_gpa": 23.52, "mean_coordination": 2.78, "mean_bond_length_angstrom": 2.499, "formation_energy_ev_per_atom": -0.037, "bulk_modulus_gpa": 16.746, "shear_modulus_gpa": 9.29, "failures": [], "structure_from_the_learned_potential": {"cubic_cell_side_angstrom": 14.41, "positions_angstrom": {"As": [[8.552, 3.728, 11.454], [4.322, 3.482, 8.294], [10.445, 14.4, 6.179], [4.295, 9.63, 12.537], [1.366, 7.478, 9.891], [10.027, 5.381, 8.215], [9.075, 8.017, 1.086], [4.618, 0.841, 0.485], [9.975, 10.349, 0.505], [6.768, 9.845, 12.479], [5.854, 10.923, 1.344], [13.678, 3.192, 1.524], [6.504, 4.262, 7.427], [11.023, 3.096, 8.282], [8.981, 13.901, 8.109], [9.522, 1.984, 9.966], [9.008, 13.306, 4.478], [0.431, 4.554, 14.202], [11.96, 3.136, 12.919], [3.737, 1.385, 2.79], [9.708, 2.363, 6.257], [2.944, 5.124, 6.943], [6.303, 13.834, 1.727], [13.447, 1.299, 4.378]], "Ge": [[7.634, 8.944, 10.226], [4.31, 11.714, 13.935], [12.899, 12.993, 10.953], [10.016, 5.493, 10.665], [7.937, 5.11, 4.226], [1.664, 6.206, 1.227], [13.093, 5.354, 2.524], [7.052, 7.439, 4.296], [5.683, 4.795, 0.774], [10.06, 14.313, 2.458], [1.139, 5.426, 8.533], [5.791, 12.524, 8.624], [11.497, 1.328, 11.343], [12.93, 9.839, 8.697], [6.899, 8.074, 14.143], [2.59, 4.12, 11.374], [1.699, 11.666, 9.582], [11.397, 2.823, 4.552], [4.816, 8.607, 4.786], [11.33, 11.001, 2.527], [12.126, 6.679, 8.114], [1.672, 0.119, 6.369], [5.29, 14.237, 5.596], [4.348, 11.255, 3.29], [6.238, 6.664, 7.86], [3.028, 13.353, 2.997], [13.473, 8.702, 0.865]], "Se": [[1.005, 3.414, 9.771], [6.247, 6.915, 10.171], [0.635, 6.419, 3.367], [13.098, 9.49, 3.083], [0.459, 11.752, 11.619], [3.795, 5.39, 2.151], [9.678, 3.382, 13.536], [1.245, 12.991, 4.586], [11.798, 8.722, 6.931], [7.809, 5.069, 1.814], [4.807, 3.761, 10.632], [13.803, 5.468, 6.962], [5.059, 8.629, 1.139], [10.325, 11.315, 4.694], [6.048, 2.633, 14.202], [13.367, 0.7, 9.996], [14.155, 1.5, 6.642], [2.272, 6.483, 11.833], [8.283, 9.089, 3.077], [3.452, 1.558, 5.81], [10.142, 2.274, 2.567], [0.565, 10.604, 7.758], [5.619, 10.846, 5.258], [1.369, 8.438, 0.285], [0.76, 2.649, 3.334], [2.891, 9.339, 3.558], [6.074, 6.021, 13.201], [11.462, 13.756, 12.701], [12.267, 4.757, 11.189]], "Te": [[6.321, 1.388, 3.56], [13.135, 7.761, 10.442], [8.49, 14.006, 0.37], [6.654, 0.78, 7.745], [12.361, 13.292, 1.899], [11.291, 5.436, 4.349], [8.185, 11.46, 7.69], [7.973, 8.14, 6.674], [11.252, 11.59, 9.537], [7.189, 12.713, 10.877], [12.178, 6.517, 0.401], [3.932, 10.325, 9.993], [2.047, 12.663, 0.641], [3.823, 7.615, 7.144], [2.221, 2.784, 13.555], [2.5, 14.007, 8.798], [12.214, 10.191, 13.564], [5.52, 4.275, 5.009], [5.068, 13.714, 12.346], [9.802, 7.891, 11.574]]}}, "structure_relaxed_by_dft": {"cubic_cell_side_angstrom": 14.404, "positions_angstrom": {"As": [[8.486, 3.697, 11.412], [4.247, 3.475, 8.307], [10.552, 0.07, 6.162], [4.274, 9.492, 12.652], [1.386, 7.406, 9.879], [9.965, 5.37, 8.18], [9.159, 8.004, 1.207], [4.594, 0.857, 0.435], [9.993, 10.376, 0.543], [6.748, 9.874, 12.617], [5.856, 10.949, 1.406], [13.606, 3.193, 1.498], [6.43, 4.284, 7.523], [11.011, 3.125, 8.224], [9.112, 13.843, 8.1], [9.454, 1.996, 9.883], [9.12, 13.358, 4.464], [0.359, 4.564, 14.154], [11.925, 3.085, 12.856], [3.742, 1.442, 2.77], [9.651, 2.398, 6.235], [2.896, 5.08, 6.842], [6.261, 13.843, 1.698], [13.402, 1.328, 4.466]], "Ge": [[7.633, 9.056, 10.324], [4.29, 11.651, 13.97], [12.876, 12.954, 10.946], [9.96, 5.483, 10.654], [7.97, 5.135, 4.302], [1.661, 6.198, 1.178], [13.091, 5.376, 2.513], [7.072, 7.453, 4.349], [5.692, 4.767, 0.772], [10.117, 14.371, 2.421], [1.112, 5.361, 8.48], [5.952, 12.418, 8.575], [11.416, 1.31, 11.242], [12.899, 9.832, 8.663], [7.013, 8.072, 14.233], [2.516, 4.03, 11.368], [1.711, 11.61, 9.679], [11.372, 2.896, 4.569], [4.732, 8.529, 4.724], [11.443, 11.088, 2.457], [12.062, 6.675, 8.089], [1.707, 0.13, 6.389], [5.412, 14.114, 5.52], [4.267, 11.23, 3.309], [6.138, 6.703, 7.961], [3.023, 13.372, 3.03], [13.541, 8.746, 0.797]], "Se": [[0.974, 3.337, 9.716], [6.131, 7.063, 10.255], [0.644, 6.445, 3.335], [13.2, 9.568, 3.013], [0.44, 11.732, 11.699], [3.77, 5.346, 2.119], [9.666, 3.389, 13.487], [1.168, 13.069, 4.594], [11.695, 8.734, 6.93], [7.775, 5.063, 1.882], [4.757, 3.859, 10.636], [13.75, 5.497, 6.912], [5.165, 8.596, 1.266], [10.505, 11.405, 4.652], [6.023, 2.647, 14.117], [13.322, 0.652, 9.937], [14.321, 1.717, 6.643], [2.135, 6.363, 11.871], [8.338, 9.12, 3.183], [3.602, 1.444, 5.853], [10.143, 2.34, 2.55], [0.571, 10.596, 7.804], [5.505, 10.768, 5.306], [1.421, 8.443, 0.195], [0.72, 2.584, 3.257], [2.784, 9.332, 3.548], [6.206, 6.013, 13.25], [11.261, 13.71, 12.549], [12.226, 4.754, 11.159]], "Te": [[6.294, 1.419, 3.511], [13.123, 7.764, 10.382], [8.501, 13.923, 0.387], [6.741, 0.651, 7.723], [12.424, 13.403, 1.77], [11.268, 5.514, 4.339], [8.317, 11.467, 7.461], [7.878, 8.18, 6.769], [11.202, 11.536, 9.575], [7.295, 12.735, 10.874], [12.24, 6.548, 0.358], [3.904, 10.242, 10.109], [2.031, 12.69, 0.66], [3.732, 7.55, 7.141], [2.131, 2.703, 13.554], [2.598, 13.882, 8.778], [12.195, 10.219, 13.525], [5.557, 4.298, 5.055], [5.12, 13.626, 12.34], [9.787, 7.845, 11.651]]}}, "run_times": ["melt and quench on a learned NEP in LAMMPS, and an anneal on PET-MAD-S 1.6, 6 runs (100 atoms): 725 to 911 s each on 4 vCPUs (Intel Xeon).", "r²SCAN+rVV10 relaxation in VASP, 6 runs (100 atoms): 495 to 1,409 s each on 16 vCPUs (AMD EPYC, Intel Xeon).", "r²SCAN response to a field in VASP, 4 runs (100 atoms): 2,068 to 3,346 s each on 16 vCPUs (AMD EPYC, Intel Xeon).", "r²SCAN+rVV10 force constants in VASP, 4 runs (100 atoms): 543 to 619 s each on 16 vCPUs (AMD EPYC, Intel Xeon).", "r²SCAN+rVV10 elastic constants in VASP, 6 runs (100 atoms): 649 to 1,136 s each on 16 vCPUs (AMD EPYC, Intel Xeon).", "HSE06 levels in VASP, 4 runs (100 atoms): 192 to 287 s each on 16 vCPUs (AMD EPYC).", "r²SCAN optical spectrum in VASP, 4 runs (100 atoms): 485 to 1,400 s each on 16 vCPUs (AMD EPYC, Intel Xeon)."]}